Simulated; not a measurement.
{"formula": "MnTiGeO6", "space_group": "P4_2nm", "property": "magnetocrystalline anisotropy and orbital moments", "method": {"name": "r²SCAN with spin–orbit coupling, in the projected form, by second variation, without the spins' canting", "program": "dft", "known_error": "On insulators with first-row d³ or high-spin d⁵ ions in our tests, it missed the measured anisotropy by up to 0.35 meV per magnetic atom. On eight of those in the DFT code, second variation missed by up to 0.13 meV, which was half of that crystal's measured value, and gave the wrong sign for one with a tiny anisotropy. r²SCAN has no unique form for spins that can tilt. On 60 random magnets with small cells, in the DFT code but with older PAW data and coarser k-meshes, the spin–orbit part in its multicollinear form, which we trust less, differed from the projected form's by a median of 21%, and had the other sign for 6."}, "notes": ["These values belong to the calculated collinear order, which may well not be the real one, and another order would have others.", "The anisotropy is for 0 K, and includes the dipolar energy. We haven't tested the orbital moments against measurements.", "The remaining notes are on the crystal's structure and ground state.", "In our tests on oxides, the gap in r²SCAN with a U missed measured ones by 0.5 eV on average, and was about as often too wide as too narrow.", "r²SCAN+U can choose the wrong magnetic order, or give one to a crystal that really has none."], "caution": "Some of these results are doubtful; see the notes after them.", "structure": {"cell": {"a": 4.473, "c": 8.73}, "sites": [["Mn", "2a", 0, 0, 0], ["Ti", "2a", 0, 0, 0.331], ["Ge", "2a", 0, 0, 0.6661], ["O", "4c", 0.1888, 0.1888, 0.832], ["O", "4c", 0.1971, 0.1971, 0.5041], ["O", "4c", 0.1981, 0.1981, 0.164]], "relaxed_in": "r²SCAN+U (U = 1.7 eV on Mn and 1.4 eV on Ti)", "starting_structure": "a calculated one from the Alexandria database"}, "values": {"anisotropy_constant_MJ_per_m3": -0.13, "anisotropy_energy_meV_per_magnetic_atom": -0.071, "easy_plane_at_right_angles_to": "c", "direction_is_clear_of_the_known_error": false, "field_that_turns_it_out_of_the_plane_T": 0.81, "spin_magnetisation_T": 0.4, "orbital_moments_μB": {"spins along c": {"Mn": -0.014}, "spins along a": {"Mn": -0.015}}}, "ground_state": {"method": "r²SCAN+U", "program": "dft", "energy_above_hull_meV_per_atom": 22, "magnetic_order": "ferromagnetic", "kind_of_order_is_decided_in_this_method": false}, "notes_on_the_results": {"notes": ["Spin–orbit coupling is added to the collinear state by second variation. In r²SCAN the spin moments within atomic spheres are Mn 2.49 μB. This calculation leaves out the U, so its moments and gap differ from the ground state's. Without spin–orbit coupling, and on a rough k-mesh, the gap is about 1.1 eV.", "The spins come out lying in the plane at right angles to c. Along c they cost 0.071 meV per magnetic atom more, so K = −0.130 MJ/m³, to within about 0.002 from the k-points and their smearing. In our tests on insulators semilocal functionals have missed by as much as this K, so which direction is easiest is in some doubt.", "In meV per magnetic atom, the energy along a less that along c is made of −0.070 from spin–orbit coupling in second variation and +0.000 from the dipolar fields between the atoms (without a sample's shape). Half the change in each element's spin–orbit energy is Mn −0.063, Ti −0.001, Ge +0.001, O −0.007. That splits what two elements cause together equally between them, and would add up to the first part if second order were exact.", "Orbital moments are means over a site's atoms, projected on orthogonalised (Löwdin) atomic orbitals, in second variation, and positive where parallel to the atom's spin.", "As a magnet it has no easy axis, and so no magnetic hardness.", "The dipolar part is summed over the spin density of the run without spin–orbit coupling. It leaves out each atom's field on itself, taking an atom to be all the points that lie nearest to it. With touching spheres as the atoms, it would be −0.006 meV per magnetic atom, in place of +0.000.", "In its projected form, r²SCAN sees the spin density only along the direction that is being tested, so a tilt of the spins away from that direction has no exchange field. Symmetry lets the spins cant when they lie along some of these directions. The projected form leaves out the energy of that canting, which can exceed the whole anisotropy, and reverse its sign. Second variation in the multicollinear form, which includes canting but can also give an ion a false anisotropy, above all one of spin ½, would make the whole energy along a less that along c −0.081 meV per magnetic atom, in place of −0.071.", "The finest k-mesh has 600 points, with a smearing of 0.05 eV. The directions are compared by their free energies at that smearing. The PAW data and the cutoff, of 594 eV, are the defaults of the DFT code.", "The remaining notes are on the crystal's structure and ground state.", "The magnetic order is undecided, since the lowest states are too close to rank with confidence.", "The gap depends on the order: in r²SCAN+U and on the same k-points, another state, with opposed spins and no net moment, has a gap that is 0.47 eV wider."]}, "run_times": {"this_property": ["r²SCAN single point (18 atoms, 75 k-points, spin-polarised): 13 s on 4 vCPUs (Intel Xeon).", "NumPy and SciPy, dipolar sum over the spin density: 9 s on 4 vCPUs (Intel Xeon).", "r²SCAN single point with force-theorem magnetic anisotropy, continued from the converged state, 2 runs (18 atoms, 75 k-points, 600-point k-mesh for the non-self-consistent bands, spin-polarised): 1.9 to 2.4 min each on 4 vCPUs (Intel Xeon).", "Together these used 19 vCPU-minutes."]}}